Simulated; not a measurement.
{"title": "A matched pair for the selective deposition of Ir: Ir(MeCp)(chd), with BuSH as the inhibitor, on TiN(100) and on SiO₂", "precursor": "Ir(MeCp)(chd) [(1,3-cyclohexadiene)(methylcyclopentadienyl)iridium]", "inhibitor": "BuSH [butanethiol]", "co-reactant": "H₂ [hydrogen]", "series": ["Selective deposition: each precursor, after BuSH [butanethiol], on two surfaces. The first is bare TiN(100), and the second is amorphous SiO₂ with 4.1 OH per nm²"], "method": "Plane-wave PAW DFT, on periodic slabs. Learned potentials quenched any glass and proposed the poses and paths, and r²SCAN+rVV10 refined the lowest, so it gives the structures, bond lengths and charges. The other functionals' energies are single points on those structures, with hybrids only where the slab has a gap. A lower pose or path may exist, and only a few sorts of first reaction were searched. On a layer those were up to three sorts at what is left of the surface, and one attack on the inhibitor.", "known_errors": "Such calculations failed our test of whether they predict a measured selectivity. A kinetic rule, which we fixed beforehand, turned their energies into a call of growth on one surface, on the other, or with no selectivity. It was right for 22 of 50 published cases (44%), where always saying “no selectivity” is right for 25. Of the 25 selective cases it got 6 and had 3 backwards, and it called 9 of the other 25 selective. Where all the functionals agreed it was right for 19 of 38. On 24 further cases it got 11, as does that same guess. This tests the slabs, the energies and that rule together, and says nothing of any one energy's accuracy. The simpler comparisons of rates that are given here weren't tested themselves, and neither they nor the methods' agreement should be read as a forecast of whether or where a film grows. Each surface is one small, ideal patch, which is taken to stay as it is. A rate is that of the most reactive site that was found, however scarce, so a face with few such sites can seem as reactive as one with many. Steps, grain boundaries, dirt, later reactions, the precursor's decomposition in the gas and the growth of nuclei are left out, so a ratio of first steps' rates isn't a film's selectivity. This method's transition states missed our check against measurements: r²SCAN+rVV10 put 18 of 19, mostly of small molecules on silicon and metals, lower against the gas than experiments do, and was off by 0.38 eV on average (76% of their mean size, or 3.7 decades in a rate at 250 °C), and rev-vdW-DF2 by 0.30 eV (59%). A second check judged r²SCAN+rVV10's mean errors by pass marks that we fixed beforehand. Its measurements are mostly of small molecules, and its desorptions mostly of weakly bound ones, near 200 K. The 55 free-energy barriers to desorption from metals were 22% off, mostly too high, which passes, but is no better than guessing one value for all (rev-vdW-DF2 was 30% off, mostly too low, and misses). Without Au and Ag r²SCAN+rVV10's error is 32%, which would miss. The 31 on bare oxides and graphite were 18% off, which passes (rev-vdW-DF2 was 29% off, and misses). The 20 prefactors of desorption were 1.5 decades off, mostly too high, which only just passes, but is no better than guessing one value for all. The 16 free-energy barriers to a first reaction on metals were 26% off, mostly too low, which misses (rev-vdW-DF2 was 26% off, mostly too low, and misses). The 14 free-energy barriers to a layer's decomposition on metals were 51% off, mostly too high, which misses, and is no better than guessing one value for all (rev-vdW-DF2 was 50% off, and misses). The worst was four times too high, in a perfect layer that left its fragments no free site, and 3 more layers gave no value. The 10 chances that a precursor reacts at a collision were 4.2 decades off, too high in 8, which misses, and is no better than guessing one value for all (rev-vdW-DF2 was 4.0 decades off, too high in 8, and misses). About half of those references are our estimates from the dose that saturates a face, whereas the calculation is for its best site. The 12 chances that H₂ or CH₄ reacts at a collision with a metal were 1.6 decades off, too high in 12, which passes (rev-vdW-DF2 was 1.0 decades off, too high in 10, and passes). The 43 full layers' densities were 27% off, which misses. On metals the outcome was right for 42 of 43 molecules that react on heating, and 18 of 27 that leave whole, which misses. Another 5 of its slowest cases hadn't ended. No rate was checked for a precursor of Mo, Ru or Hf, on a native oxide, or for any precursor on a layer. The SiO₂ slab isn't in its lowest form. The values here count from the slab as it was prepared, unless they say otherwise.", "definitions": "Energies are electronic ones, in eV, with no zero-point term. A binding energy, a top and a reaction energy count from the surface and the molecule apart, and are negative where they lie lower. A reaction's top is its highest saddle, or what stands in for one, and its products may lie higher still. Its barrier is that top above the whole molecule's bound state, as it's given. No barrier was searched between that state and the gas or a path's start, so the desorption barrier is taken as the binding's size. A reaction's values are those of the site where its path was followed, and its product may lie lower at another. A table of the fastest reaction's rates takes each method's own fastest at each temperature. But on a layer each reaction's way in from the gas was followed too, and gives the top where it's the harder step. A layer's loss counts from the intact layer, with any co-reactant apart. It's that of one of the better-held molecules, so a weaker one may go sooner, and the last ones later. A method that has no value for it is given r²SCAN+rVV10's in the fates. Those and the uptakes are a freshly dosed layer's, before any co-reactant. A star marks what is bound to the surface, and ·H a molecule or ligand that has taken up a hydrogen.", "rates": {"about": "Rates are by transition-state theory, from each named method's energies on r²SCAN+rVV10's structures, with a value for each temperature. The spread is the range of the methods' logarithms. rev-vdW-DF2 and optB88-vdW are close kin, so their agreement shows little. Gases are ideal, with their translation, rigid rotation, symmetry number and spin. Calculated vibrations are r²SCAN+rVV10's harmonic ones, of the whole molecule and of the surface's light atoms that it engages. A small imaginary one counts as real, and any under 50 cm⁻¹ is raised to that. Estimated vibrations come from a rule of ours, which turns a gas's rigid motions into soft vibrations and is fitted to calculated ones, so their prefactors are only typical ones. On 919 calculated states, most of them outside that fit, it misses the free energy's thermal part by 12% on average (about 13-fold in a rate at 280 °C), and by far more with bulky ligands, so it's shifted to match a like calculated state where there is one. For a bulky precursor that is bonded or reacting on an insulator's layer, that shift instead comes from fits of ours to how tightly its structure is held, made on about 4,000 calculated states. With each face left out in turn, they miss those states' thermal part by 5% on average (about threefold in a rate at 250 °C). They're less sure in the most crowded states, and at a top that is no saddle. On a conductor's layer the same fits are used, and are less sure, since they were made on insulators. They're corrected there by half of their mean miss on the clean face, for that precursor or else for others. Every site is taken to cover 0.2 nm², to match the calculated one, to ignore its neighbours and to trap each molecule that strikes it while it's empty. Desorption follows from that by detailed balance. “At once” marks a constant over kT/h, about 10¹³ s⁻¹, where this theory fails and no spread is given. A reaction's rate is how fast an unreacted site is converted for good, if that were its only reaction. A product can fall back until its by-product leaves, or until a further step uses it up, which is assumed to take a second. Only the time that a site spends unreacted is counted, so a rate can exceed that step's. A layer's group that leaves as a molecule counts as lost only once it's in the gas. An H atom that splits off an arriving molecule on a metal is assumed not to return. The rate includes the wait for a molecule, so it can't exceed the collisions, and methods that all reach that limit may still differ on the barrier. Tunnelling, other conformers and a weakly bound molecule's free gliding are left out, so the spread isn't the whole error. These are single steps on an ideal face, and not rates of growth.", "celsius": [150, 250, 350], "pressures_Pa": {"precursor": 10, "inhibitor": 100, "co-reactant": 100}}, "surfaces": {"TiN(100)": {"is": "bare TiN(100)", "work_function_eV": {"r²SCAN+rVV10": 2.79}}, "SiO₂": {"is": "amorphous SiO₂ with 4.1 OH per nm²", "note": "This is one patch of 1.5 nm² of one glass, whose sites differ from each other and from other patches'. It has strained small rings, and hollows about 5 Å deep.", "slab's_band_edges_from_the_vacuum_eV": {"r²SCAN+rVV10": {"highest_filled": -8.15, "lowest_empty": -1.93}, "HSE06-D3(BJ)": {"highest_filled": -9.09, "lowest_empty": -1.75}}}}, "inhibitor_on_the_clean_surfaces": {"TiN(100)": {"whole_molecule": {"shortest_distances_Å": {"its S to the face's Ti": 2.68}, "bader_charge_of_the_bound_molecule_e": -0.04, "binding_energy_eV": {"rev-vdW-DF2": -0.93, "optB88-vdW": -1.07}, "vibrations": "calculated", "desorption": {"log10_prefactor_per_second_at_250_C": 17.6, "log10_rate_constant_per_second": {"r²SCAN+rVV10": [6.0, 8.3, 9.8], "rev-vdW-DF2": [9.6, 10.8], "optB88-vdW": [5.9, 8.2, 9.7]}}}, "fastest_reaction_by_r²SCAN+rVV10_at_250_C": {"equation": "BuSH → SBu* + H*, by S–H scission, with the H going to the face's N", "doubts": ["Some of these results are doubtful; see the notes after them."], "sort": "scission of its S–H bond at the face's N", "lengths_at_its_top_Å": {"S–H, parting": 1.55, "H–N, forming": 1.45}, "bader_charge_of_the_gas's_atoms_at_its_end_e": -0.27, "vibrations": "calculated and estimated", "log10_prefactor_per_second_at_250_C": 13.4, "notes_on_the_results": {"doubts": ["By r²SCAN+rVV10 at 250 °C its H could return within a second, so its rate holds only if that H is carried off."]}}, "other_reactions": [{"equation": "BuSH → SBu* + H*, by S–H scission, on the face's metal atoms"}, {"equation": "BuSH → SH* + C₄H₉*"}]}, "SiO₂": {"cell": "1.45 nm², 101 atoms before the gas, 1×1 k-points and 540 eV", "whole_molecule": {"shortest_distances_Å": {"its S to the face's H": 2.17}, "bader_charge_of_the_bound_molecule_e": 0.09, "binding_energy_eV": {"r²SCAN+rVV10": -0.94, "rev-vdW-DF2": -0.9, "optB88-vdW": -1.14, "HSE06-D3(BJ)": -1.03, "ωB97M-V": -0.94, "spread": "0.24 eV (26%)"}, "vibrations": "calculated", "desorption": {"log10_prefactor_per_second_at_250_C": 17.4, "log10_rate_constant_per_second": {"r²SCAN+rVV10": [9.5, 10.8], "rev-vdW-DF2": [9.9, 11.1], "optB88-vdW": [5.2, 7.5, 9.1], "HSE06-D3(BJ)": [6.5, 8.6, 10.0], "ωB97M-V": [9.5, 10.8]}}}, "fastest_reaction_by_r²SCAN+rVV10_at_250_C": {"equation": "OH* + BuSH → SBu* + H₂O", "sort": "condensation of its S–H with the face's O–H group", "lengths_at_its_top_Å": {"S–H, parting": 1.68, "Si–O, parting": 1.74, "H–O, forming": 1.16, "Si–S, forming": 2.47}, "desorption_barrier_of_the_by_product_eV": {"r²SCAN+rVV10": 0.2, "rev-vdW-DF2": 0.06, "optB88-vdW": 0.13, "HSE06-D3(BJ)": 0.06, "ωB97M-V": 0.17, "spread": "0.14 eV (70%)"}, "vibrations": "calculated", "log10_prefactor_per_second_at_250_C": 11.9}, "other_reactions": [{"equation": "BuSH → SBu* + H*, by S–H scission, opening one of the face's Si–O bonds", "notes_on_the_results": {"doubts": ["At 250 °C its product mostly falls back.", "A path with a saddle 0.12 eV lower was passed over, for its poorer product or its other stages."]}}]}}, "inhibitor_layers": {"TiN(100)": {"form": "a layer of C₄H₉S from BuSH, held by S–Ti bonds (BuSH → C₄H₉S* + ½ H₂)", "doubts": ["Some of these results are doubtful; see the notes after them."], "molecules_in_the_cell": 10, "bonds_to_the_face": {"S–Ti": {"for_each_molecule": 1.8, "mean_Å": 2.59}}, "share_of_the_face_hidden_from_above": 1.0, "widest_opening_from_above_Å": 0.1, "widest_opening_with_one_missing_Å": 0.3, "energy_of_adding_the_first_eV": {"r²SCAN+rVV10": -1.57, "rev-vdW-DF2": -1.33, "optB88-vdW": -1.49, "spread": "0.24 eV (15%)"}, "loss_by_heat": {"equation": "C₄H₉S* → C₄H₉* + S*", "doubts": ["Like thiolates on this face pass their alkyl to a neighbour's S, over far lower tops. No such path was calculated here, so the layer may go sooner than this.", "Some of these results are doubtful; see the notes after them."], "reaction_energy_eV": {"r²SCAN+rVV10": 2.25, "rev-vdW-DF2": 2.47, "optB88-vdW": 2.38, "spread": "0.22 eV (10%)"}, "vibrations": "calculated and estimated", "notes_on_the_results": {"doubts": ["By r²SCAN+rVV10 at 250 °C its product mostly falls back, so its rate of crossing is an upper limit on its decomposing by this path.", "A stretch of its way has no located saddle, and a higher one may lie there.", "In C₄H₉S* → C₄H₉* + S* nothing was followed to the gas. Its products lie where the path ended, which may be far above their lowest places. So the molecule may decompose nearly as fast as it crosses that top.", "The layer is crowded, in that its weakest molecule gains up to 0.6 eV less than a lone one in r²SCAN+rVV10. Any one molecule's loss can relieve that, so a fast loss may only thin the layer."]}}, "loss_by_H₂": {"equation": "C₄H₉S* + H₂ → BuSH + H* (one of its paths)", "doubts": ["Some of these results are doubtful; see the notes after them."], "vibrations": "calculated", "notes_on_the_results": {"doubts": ["A stretch of its way has no located saddle, and a higher one may lie there.", "This is of H₂'s binding. No bound state of the whole molecule was found.", "The layer is crowded, in that its weakest molecule gains up to 0.6 eV less than a lone one in r²SCAN+rVV10. Any one molecule's loss can relieve that, so a fast loss may only thin the layer."]}}, "notes_on_the_results": {"doubts": ["The program warned of the cell with 8 molecules (density in vacuum).", "The program warned of the cell with 10 molecules (density in vacuum).", "The program warned of the cell with 11 molecules (density in vacuum)."]}}, "SiO₂": {"form": "a layer of C₄H₉S from BuSH, held by S–Si bonds, in place of some of the face's OH (BuSH + OH* → C₄H₉S* + H₂O)", "molecules_in_the_cell": 5, "molecules_per_nm2": 3.4, "height_Å": 3.5, "bonds_to_the_face": {"S–Si": {"for_each_molecule": 1.0, "mean_Å": 2.11}}, "share_of_the_face_hidden_from_above": 0.94, "widest_opening_from_above_Å": 1.6, "widest_opening_with_one_missing_Å": 2.4, "face's_protons_left_in_the_cell": {"O–H": 1}, "energy_of_adding_the_first_eV": {"r²SCAN+rVV10": 0.24, "rev-vdW-DF2": 0.19, "optB88-vdW": 0.06, "HSE06-D3(BJ)": 0.06, "ωB97M-V": 0.2, "spread": "0.18 eV (75%)"}, "notes_on_the_results": {"doubts": ["By r²SCAN+rVV10 this form wouldn't be taken up in 100 s at 100 Pa and then stay for a second, between 100 and 300 °C, so the layer may not form.", "At 200 °C, with the inhibitor at 100 Pa and what it gives off at 0.1 Pa, this layer's free energy is about 1.7 eV a cell above that of the clean face, by r²SCAN+rVV10 and a lone molecule's thermal terms. So it would fill only with more of the inhibitor, or less of that gas."]}}}, "precursor_on_a_full_layer": {"TiN(100)": {"cell": "1.78 nm², with 300 atoms in the slab and its layer, 2×2 k-points and a cutoff of 570 eV", "whole_molecule": {"shortest_distances_Å": {"its Ir to an inhibitor's H": 3.06}, "height_of_its_Ir_above_the_undisturbed_layer's_highest_heavy_atom_Å": 3.6, "bader_charge_of_the_bound_molecule_e": 0.01, "binding_energy_eV": {"r²SCAN+rVV10": -0.49, "rev-vdW-DF2": -0.43, "optB88-vdW": -0.65, "spread": "0.22 eV (45%)"}, "vibrations": "estimated", "desorption": {"log10_rate_constant_per_second": {"r²SCAN+rVV10": ["at once", "at once", "at once"], "rev-vdW-DF2": ["at once", "at once", "at once"], "optB88-vdW": [11.8, "at once", "at once"]}}}, "notes_on_the_results": {"doubts": ["The search met a form of the layer that lies 0.61 eV below the one that it was given, and its energies count from that."]}}, "SiO₂": "It wasn't calculated, since this layer isn't shown to stay at any of these temperatures, by any of the methods."}, "precursor_on_a_layer_with_one_molecule_missing": {"TiN(100)": {"cell": "1.78 nm², with 286 atoms in the slab and its layer, 2×2 k-points and a cutoff of 570 eV", "whole_molecule": {"shortest_distances_Å": {"its H to an inhibitor's H": 2.16}, "height_of_its_Ir_above_the_undisturbed_layer's_highest_heavy_atom_Å": 2.5, "bader_charge_of_the_bound_molecule_e": 0.0, "binding_energy_eV": {"r²SCAN+rVV10": -0.62, "rev-vdW-DF2": -0.55, "optB88-vdW": -0.82, "spread": "0.27 eV (44%)"}, "vibrations": "estimated", "desorption": {"log10_rate_constant_per_second": {"r²SCAN+rVV10": [12.3, "at once", "at once"], "rev-vdW-DF2": ["at once", "at once", "at once"], "optB88-vdW": [9.8, 11.4, 12.5]}}}, "notes_on_the_results": {"doubts": ["The search met a form of the layer that lies 0.19 eV below the one that it was given, and its energies count from that."]}}, "SiO₂": "It wasn't calculated, since this layer isn't shown to stay at any of these temperatures, by any of the methods."}, "comparison": {"about": "These are calculated steps on ideal slabs, and no forecast of whether or where a film grows, even where the methods agree. A rule that we built on such steps called 22 of 50 published cases of selective deposition rightly (44%), where always saying “no selectivity” gets 25. What follows comes from the same states as the rates above. The precursor's uptake is how often an empty site gains it for at least a second. Where the bound molecule stays that long, every collision is assumed to count, less any that a calculated saddle before that state turns back. Otherwise it's the collisions times the chance of its likeliest reaction that leaves its central atom there. It has a range where a product can fall back or carry that atom off, or where the whole molecule, if it ignored its neighbours, would fill most sites but leaves within a second, as the further step that uses that state up takes a second or no time. Where r²SCAN+rVV10 has a by-product leave within that second, its calculated exit is the further step, and gives no range. By our own criterion the inhibitor stays where a lone molecule takes the layer's form within 100 s at 100 Pa, and then can't return to the gas within a second. A form that loses an H to a metal, or an acidic one to a bare metallic nitride's N or a metal's adsorbed O (whose hop to the metal is assumed), stays instead unless it's over 0.2 eV uphill in free energy, with that H adsorbed or gone as H₂ at 0.1 Pa, and always where we lack the H's energy. The layer is then taken to be complete, unless heat removes one of its molecules, or takes one over the top of a scission on a metal (other than a β hydrogen's), within a second, which may only thin it, and the precursor then has no rate. Nor has it where a form that wouldn't last crosses such a top, or loses one of two fragments other than H, sooner than it returns to the gas. Otherwise, where no form stays the surface is taken to be clean, though a few molecules may still break there, and where only another form does, whose layer wasn't calculated, the precursor has no rate. A layer is full by our own cut-off on what a further molecule gains, and a missing molecule's site is as it was before the inhibitor came. Further bonds, cross-links and reactions of a molecule's leftover ligands are left out, and only a few sorts of loss were searched. A form that has given off a by-product is assumed not to return, though on a hydroxylated oxide it might, by taking a neighbouring OH's proton.", "the_inhibitor's_fate": {"TiN(100)": {"note": "These leave out a possible way of decomposing, which wasn't searched.", "r²SCAN+rVV10": ["stays", "stays", "stays"], "rev-vdW-DF2": ["stays", "stays", "stays"], "optB88-vdW": ["stays", "stays", "stays"]}, "SiO₂": {"r²SCAN+rVV10": ["reacts too slowly to stay", "reacts too slowly to stay", "reacts too slowly to stay"], "rev-vdW-DF2": ["reacts too slowly to stay", "reacts too slowly to stay", "reacts too slowly to stay"], "optB88-vdW": ["reacts too slowly to stay", "reacts too slowly to stay", "reacts too slowly to stay"], "HSE06-D3(BJ)": ["reacts too slowly to stay", "reacts too slowly to stay", "reacts too slowly to stay"], "ωB97M-V": ["reacts too slowly to stay", "reacts too slowly to stay", "reacts too slowly to stay"]}}, "log10_of_the_precursor's_uptake_on_TiN(100)_over_that_on_SiO₂": {"without the inhibitor": {"r²SCAN+rVV10": ["4.3 to 6.3", "4.7 to 8.7", "4.9 to 8.1"], "rev-vdW-DF2": ["4.9 to 7.7", "5.1 to 9.1", "3.7 to 7.6"], "optB88-vdW": ["0.0 to 2.9", "1.8 to 5.3", "2.4 to 4.4"], "spread": [3.8, 3.7]}}, "at_250_C": {"the inhibitor": "By r²SCAN+rVV10, on TiN(100) the inhibitor stays, and on SiO₂ it reacts too slowly to stay. On TiN(100) the layer's form lasts only if the H that it loses is carried off. On TiN(100) the layer may decompose far sooner than calculated, by a scission that wasn't searched.", "without the inhibitor": "By r²SCAN+rVV10, on TiN(100) the precursor is taken up by reacting (Ir(MeCp)(chd) → Ir(chd)* + MeCp*), at about 10^4 s⁻¹. On TiN(100) part of that reaction's way has no calculated top, so the rate may be too high. On SiO₂ the precursor is taken up by reacting (O–H* + Ir(MeCp)(chd) → O–Ir(MeCp)(chd·H)* (one of its paths)), at about 10^-5 s⁻¹, or at about 10^-1 s⁻¹ if the product of another path (O–H* + Ir(MeCp)(chd) → O–Ir(MeCp)(chd·H)* (one of its paths)), which can fall back, is used up at once. Its calculated uptake is at least tenfold faster on TiN(100) by all 3 methods."}}}